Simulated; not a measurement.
{"formula": "MgMnScS4", "space_group": "C2/c", "property": "effective masses", "method": {"name": "r²SCAN without spin–orbit coupling or phonons, as the bare bands' conductivity masses, averaged over each edge's carriers at 300 K", "program": "The DFT code and BoltzTraP2 26.3.1", "known_error": "We have no test on magnets, whose masses depend strongly on the functional."}, "notes": ["A carrier's mass is the harmonic mean over directions.", "The distance to the next band is the least at one k-point, among the states within 0.1 eV of the edge.", "The moments are held in their order, which a real crystal may have lost at 300 K. Another order, even of nearly the same energy, can halve or double a heavy mass.", "Coordinates of k are in the reciprocal axes of the conventional cell.", "The remaining notes are on the crystal's structure and ground state.", "r²SCAN can choose the wrong magnetic order, or give one to a crystal that really has none."], "caution": "Some of these results are doubtful; see the notes after them.", "values": {"electron_mass_mₑ": 0.83, "electron_masses_by_direction_mₑ": {"at 15° from the normal to the ab plane": 0.54, "along b": 1.1, "at 15° from a": 1.2}, "electron_density_of_states_mass_mₑ": 1.3, "effective_density_of_conduction_states_at_300_K_per_cm3": 3.8e+19, "conduction_bottom_at": "near k = (1, 0.03, −0.27)", "distance_to_the_next_conduction_band_of_its_spin_eV": 1.4, "hole_mass_mₑ": 2.0, "hole_masses_by_direction_mₑ": {"at 11° from the normal to the ab plane": 1.1, "at 11° from a": 3.2, "along b": 3.2}, "hole_density_of_states_mass_mₑ": 3.9, "effective_density_of_valence_states_at_300_K_per_cm3": 2e+20, "valence_top_at": "near k = (0.23, 0.09, −0.1)", "distance_to_the_next_valence_band_of_its_spin_eV": 0.42}, "structure": {"cell": {"a": 10.226, "b": 10.247, "c": 7.491, "beta": 132.66}, "sites": [["Mg", "4e", 0, 0.3814, 0.25], ["Mn", "4c", 0.25, 0.25, 0], ["Sc", "4a", 0, 0, 0], ["S", "8f", 0.0131, 0.2482, 0.9916], ["S", "8f", 0.2349, 0.0164, 0.9706]], "relaxed_in": "r²SCAN", "starting_structure": "a calculated one from the Materials Project"}, "ground_state": {"method": "r²SCAN", "program": "dft", "energy_above_hull_meV_per_atom": 48, "magnetic_order": "antiferromagnetic"}, "notes_on_the_results": {"notes": ["The gap of these bands, 0.54 eV, is well under HSE06's, 1.23, but HSE06 can overstate the gaps of such compounds, so either may be the nearer.", "The real crystal may be a metal, without these band edges.", "The remaining notes are on the crystal's structure and ground state.", "The crystal's relaxation began in space group Imma with 14 atoms in the primitive cell, and didn't keep that symmetry.", "Against the structure on which the magnetic orders were first compared, the lowest one's relaxation strains the crystal by up to 4.0% and shifts atoms by up to 0.11 Å.", "Without a U, the gap in r²SCAN of a compound with moments on an open d shell can be several times too narrow."]}, "run_times": {"this_property": ["r²SCAN single point with band energies, 6 runs (14 atoms, 5×5×5 k-mesh, spin-polarised): from 30 s (bands at 2 k-points) to 2.8 min (bands at 273 k-points) on 16 vCPUs, summing to 8.0 min.", "BoltzTraP2, band interpolation and Boltzmann transport (14 atoms, 8 bands, 627 irreducible k-points): 11 s on 4 vCPUs (AMD EPYC).", "Together these used 2.1 vCPU-hours."]}}